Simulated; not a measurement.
{"formula": "NbNiTe5", "space_group": "Cmcm", "property": "Seebeck coefficient against doping and temperature", "of": {"carriers": "holes"}, "method": {"name": "Boltzmann equation at a constant relaxation time, on HSE06's bands with spin–orbit coupling, as our own script fitted them to its levels and r²SCAN's", "program": "The DFT code and BoltzTraP2 26.3.1", "known_error": "In our tests on five undoped semimetals at 300 K, it had the wrong sign in two, and missed the measured coefficients by 8 to 79 μV/K, while it gave another, Fe₂VAl, a false gap of about 1 eV. In later tests with the DFT code on ScAs and WSi₂, whose bands overlap by over 1 eV, it had the right signs, and missed their small coefficients by up to 7 μV/K. Our only test on a doped crystal whose bands overlap by over 0.1 eV in r²SCAN was Cu₃SbSe₄, which is really a semiconductor, and there it missed measured coefficients by up to 370 μV/K. Our checks add no k-points between the lines that a note describes, so a value can occasionally be off by several times what they show, above all where many bands cross near an edge, as in a supercell."}, "notes": ["Each mass is that of one parabolic band with as many holes and the same conductivity or Seebeck coefficient. Those are of the holes alone, and count the undoped crystal's own among them. The Seebeck mass is null where no such band was found.", "The values without an axis are for grains of all orientations side by side.", "While one sign of carrier conducts, the coefficient depends on how the relaxation time changes with energy, and not on its length. The second set of values has scattering in proportion to the density of states, which in doped crystals missed measurements by more, nearly always falling short, and sometimes had the wrong sign. Among undoped semimetals it had the measured sign in CoSi, NbP, NbAs, TaAs and ScAs, but on r²SCAN's bands not in Fe₂VAl.", "Doping only moves the Fermi level in the static crystal's bands, which is crude at 10²¹ per cm³. Phonon drag and polarons are left out, and whether the crystal can be so doped or so heated isn't calculated."], "caution": "Some of these results are doubtful; see the notes after them.", "values": {"net_doping_per_cm3": [1e+18, 1e+19, 1e+20, 1e+21], "seebeck_coefficient_microvolt_per_K": {"300 K": [0, 0, 0, -1], "600 K": [0, 0, -1, -2], "900 K": [-2, -2, -2, -3]}, "seebeck_coefficient_with_scattering_by_density_of_states_microvolt_per_K": {"300 K": [0, -1, -2, -7], "600 K": [5, 4, 2, -15], "900 K": [4, 4, 2, -17]}, "seebeck_coefficient_by_axis_microvolt_per_K": {"a": {"300 K": [3, 3, 2, 0], "600 K": [5, 5, 4, 0], "900 K": [7, 7, 7, 2]}, "b": {"300 K": [18, 18, 18, 12], "600 K": [26, 26, 27, 26], "900 K": [31, 32, 32, 35]}, "c": {"300 K": [-10, -10, -10, -10], "600 K": [-19, -19, -19, -18], "900 K": [-30, -30, -30, -25]}}, "conductivity_over_relaxation_time_1e18_per_ohm_m_s": {"300 K": [170, 170, 170, 160], "600 K": [160, 160, 160, 160], "900 K": [160, 160, 160, 160]}, "conductivity_over_relaxation_time_by_axis_1e18_per_ohm_m_s": {"a": {"300 K": [330, 330, 330, 340], "600 K": [330, 330, 330, 340], "900 K": [330, 330, 330, 330]}, "b": {"300 K": [27, 27, 28, 35], "600 K": [28, 28, 29, 35], "900 K": [29, 29, 30, 35]}, "c": {"300 K": [140, 140, 130, 110], "600 K": [130, 130, 130, 110], "900 K": [140, 140, 130, 120]}}, "undoped_seebeck_coefficient_microvolt_per_K": {"300 K": 0, "600 K": 0, "900 K": -2}, "undoped_seebeck_coefficient_with_scattering_by_density_of_states_microvolt_per_K": {"300 K": 0, "600 K": 5, "900 K": 4}, "undoped_seebeck_coefficient_by_axis_microvolt_per_K": {"a": {"300 K": 3, "600 K": 5, "900 K": 7}, "b": {"300 K": 18, "600 K": 26, "900 K": 31}, "c": {"300 K": -10, "600 K": -19, "900 K": -30}}, "undoped_conductivity_over_relaxation_time_1e18_per_ohm_m_s": {"300 K": 170, "600 K": 160, "900 K": 160}, "undoped_conductivity_over_relaxation_time_by_axis_1e18_per_ohm_m_s": {"a": {"300 K": 330, "600 K": 330, "900 K": 330}, "b": {"300 K": 27, "600 K": 28, "900 K": 29}, "c": {"300 K": 140, "600 K": 130, "900 K": 140}}, "undoped_carriers_of_each_sign_per_cm3": {"300 K": 2.8e+21, "600 K": 2.9e+21, "900 K": 2.9e+21}, "fermi_level_below_the_valence_band_top_eV": {"300 K": [1.02, 1.02, 1.04, 1.15], "600 K": [1.03, 1.03, 1.04, 1.14], "900 K": [1.03, 1.03, 1.04, 1.14]}, "conductivity_mass_in_electron_masses": {"300 K": [0.69, 0.69, 0.7, 0.86], "600 K": [0.71, 0.71, 0.72, 0.87], "900 K": [0.74, 0.75, 0.76, 0.89]}, "seebeck_mass_in_electron_masses": {"300 K": [null, null, null, null], "600 K": [0.19, 0.19, 0.16, null], "900 K": [0.23, 0.23, 0.21, null]}, "highest_power_factor_over_relaxation_time_1e10_W_per_m_K2_s": {"300 K": null}, "doping_at_that_power_factor_per_cm3": {"300 K": null}, "seebeck_coefficient_at_that_power_factor_microvolt_per_K": {"300 K": null}, "overlap_of_these_bands_eV": 2.35}, "structure": {"cell": {"a": 3.683, "b": 13.386, "c": 15.109}, "sites": [["Ni", "4a", 0, 0, 0], ["Nb", "4c", 0, 0.4891, 0.25], ["Te", "4c", 0, 0.8293, 0.25], ["Te", "8f", 0, 0.1006, 0.1441], ["Te", "8f", 0, 0.3957, 0.0743]], "relaxed_in": "r²SCAN+rVV10", "starting_structure": "a calculated one from the Materials Project"}, "ground_state": {"method": "r²SCAN+rVV10", "program": "dft", "energy_above_hull_meV_per_atom": 0, "magnetic_order": "none"}, "notes_on_the_results": {"notes": ["The bands are r²SCAN's, corrected by a fit to HSE06's own levels at 48 k-points. Near the edges the fit misses a point that is left out of it by about 5 meV, on average.", "The bands have an overlap of 2.35 eV, against an overlap of 2.01 eV in r²SCAN with spin–orbit coupling. A narrow gap or an overlap can change much with the method, and these results with it. HSE06 was made self-consistent on a thin k-mesh, which can widen a narrow gap by about 0.05 eV.", "The sums count the calculated bands' states within 1.2 eV of the band edges, with BoltzTraP2's limit on the Fermi function's argument (fd._FD_XMAX) set to 60. For the second set, our script finds the mean squared velocity at each energy in bins of 0.005 meV, on up to eight randomly shifted k-meshes.", "BoltzTraP2 interpolated the bands from 2,595 k-points that symmetry leaves distinct, and misses further points in and around the overlap by about 2 meV. The crystal's lattice planes lie up to 15.1 Å apart, so each k-point near a band edge was put on a line of 12 across the zone, at right angles to those planes. As a check, the sums were repeated with lines of half as many, and with a Fourier series that is smoother from one line to the next, and on a coarser mesh of the interpolated bands, each time with other random shifts. That changes the given tables of Seebeck coefficients and conductivities by 2% or less, with a coefficient's size taken as at least 86 μV/K and at most 500. Any that it changes by over 5%, or doesn't give, is null, as is an axis's coefficient wherever its conductivity is. So is any mass or power factor that rests on one, or itself changes by over 10%, or whose best doping isn't settled.", "If the real crystal has a gap, even HSE06 may leave it too narrow or closed, since the structure was relaxed without one, which can move the bonds that set it.", "The undoped crystal's own electrons and holes change the coefficient by 10 μV/K or more up to 10²¹ per cm³ at 300 K, up to 10²¹ at 600 K and up to 10²¹ at 900 K, and the second set's often at heavier doping and lower temperature too. Those values, of which some even have their sign reversed, hang on the overlap, and on giving electrons and holes the same relaxation time.", "The undoped values hang on the overlap, and the coefficient above all on the assumption that electrons and holes have the same relaxation time. At 900 K the two sets disagree even in its sign, so the bands alone don't settle it.", "The highest power factor is sought among the dopings of 10¹⁷ to 10²¹ per cm³ that give the coefficient the carriers' own sign, and leave the Fermi level within 0.5 eV of the overlap. At 600 and 900 K there is no such doping."]}, "run_times": {"this_property": ["r²SCAN single point (14 atoms, 24 k-points): 11 s on 4 vCPUs (AMD EPYC).", "r²SCAN single point (14 atoms, 324 k-points): 17 s on 16 vCPUs (AMD EPYC).", "r²SCAN single point with band energies (14 atoms, 225 k-points, bands at 124 k-points): 26 s on 16 vCPUs (AMD EPYC).", "r²SCAN+SOC single point with band energies, 18 runs (14 atoms, 160 k-points): from 51 s (bands at 6 k-points) to 1.9 min (bands at 66 k-points) on 16 vCPUs, summing to 25 min.", "Gaussian-process model of a hybrid's correction to the bands, 4 runs: 1 to 2 s each on 4 vCPUs (AMD EPYC), summing to 7 s.", "HSE06+SOC single point with band energies, 7 runs (14 atoms, 12 k-points, bands at 6 k-points, light settings): 84 s to 1.8 min each on 32 vCPUs (AMD EPYC), summing to 11 min.", "r²SCAN+SOC single point with band energies, 27 runs (14 atoms, 160 k-points): from 94 s (bands at 68 k-points) to 8.9 min (bands at 67 k-points) on 16 vCPUs (Intel Xeon), summing to 2.2 h.", "BoltzTraP2, band interpolation and Boltzmann transport, 2 runs (14 atoms, 31 bands, 2,595 irreducible k-points): 3.5 to 5.6 min each on 16 vCPUs (AMD EPYC).", "BoltzTraP2, band interpolation and Boltzmann transport, 2 runs (14 atoms, 31 bands): 2.0 min (2,595 irreducible k-points) and 2.5 min (2,127 irreducible k-points) on 4 vCPUs.", "Together these used 51 vCPU-hours."]}}